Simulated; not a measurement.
{"formula": "CaCeF6", "space_group": "Fm-3m", "property": "refractive index and optical absorption", "method": {"name": "r²SCAN by independent particles, moved to HSE06's gap, without excitons, local fields, phonons or spin–orbit coupling", "program": "dft", "known_error": "In our tests on 54 crystals with direct gaps over 1.2 eV, it missed the refractive index measured below the gap by 3% on average, while Abbe numbers were about a quarter too high, and absorption near the edge was often only half the measured."}, "notes": ["r²SCAN misplaces the f levels of Ce, so the transitions from or to them are unreliable.", "The onsets share the error of HSE06's gap. In our three tests on gaps that end in an empty f level, HSE06 without spin–orbit coupling lay 0 to 1.1 eV above the measured optical gap.", "Coordinates of k are in the reciprocal axes of the conventional cell.", "The remaining notes are on the crystal's structure and ground state.", "The gap of a halide in r²SCAN is typically 25 to 35% too narrow, by our tests."], "caution": "Some of these results are doubtful; see the notes after them.", "structure": {"cell": {"a": 8.839}, "sites": [["Ca", "4a", 0, 0, 0], ["Ce", "4b", 0.5, 0.5, 0.5], ["F", "24e", 0.255, 0, 0]], "relaxed_in": "r²SCAN", "starting_structure": "a calculated one, made by putting other elements into a structure from the Materials Project or the Crystallography Open Database and relaxing it with the learned potential PET-OMat"}, "values": {"refractive_index_at_long_wavelengths": 1.41, "electronic_permittivity": 1.98, "refractive_index_at_589_nm": 1.42, "abbe_number": 44, "onset_of_direct_absorption_at_1_per_μm_eV": 5.74, "onset_above_band_gap_eV": 0.2, "onset_of_direct_absorption_at_10_per_μm_eV": 5.77, "direct_absorption_at_589_nm_per_μm": 0, "efficiency_of_an_ideal_solar_cell_0.5_μm_thick_by_direct_absorption_percent": 0.0}, "ground_state": {"method": "r²SCAN", "program": "dft", "energy_above_hull_meV_per_atom": 49, "magnetic_order": "none"}, "notes_on_the_results": {"notes": ["Every transition is moved up by 1.99 eV, which makes the least direct gap 5.54 eV, as in HSE06. That is also its band gap.", "The transition across r²SCAN's least direct gap, at a point near k = (0.29, 0.29, 0), is forbidden or nearly so: its Kane energy 2|p|²/m is under 0.01 eV. No transition at that point up to 3.0 eV higher has a mean Kane energy of 1 eV.", "Up to 13 eV, the mean ε₂, smoothed by 0.1 eV, has peaks of 1.2 at 5.9 eV, 1.9 at 7.4 eV, 1.8 at 8.3 eV and 3.5 at 12.0 eV.", "Spin–orbit coupling, which is left out, narrows the least direct gap by 0.15 eV, and may move the onsets by as much."]}, "run_times": {"this_property": ["HSE06 single point with band energies (8 atoms, 3×3×3 k-mesh, bands at 5 k-points): 21 s on 16 vCPUs (Intel Xeon).", "r²SCAN single point with independent-particle optics (8 atoms, 5×5×5 k-mesh, 83 bands, k·p interpolation between the k-points): 17 s on 4 vCPUs (Intel Xeon).", "r²SCAN single point with independent-particle optics (8 atoms, 5×5×5 k-mesh, 1 k-point for the optics, 35 empty bands): 8 s on 4 vCPUs (Intel Xeon).", "Together these used 7.3 vCPU-minutes."]}}